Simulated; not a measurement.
{"series": "The ions of MMe3(NMe3), in the gas", "what_changes": "the central atom, M", "about": "These values are gathered from the members' own records, and the series may have further members that aren't given here. A pair of members is compared in the methods that have both. The methods disagree on it if two put it in opposite orders, each by more than any stated margin, and it's otherwise too close to tell if one is within that margin. Signs are counted likewise. A percentage is null where the mean size is within the margin. Agreement between methods doesn't show that they're right.", "quantities": [{"quantity": "the vertical ionisation energy, in eV", "methods_and_checks": ["Single points in PySCF, in a triple-zeta basis with diffuse functions (quadruple zeta for CCSD(T)), on ωB97X-D3(BJ) structures, with a shared spin–orbit shift and, unless the value is vertical, zero-point energy. A member may never have been made. The check that follows covers only the members that are marked as within it. On 58 measured vertical ionisation energies of main-group molecules (all closed-shell, and mostly halides, hydrides and organics), ωB97M-V is off by a mean of 0.14 eV (1.3%), which passes the limit of 3% that was set beforehand, as do its trends."], "members": [{"member": "BMe3(NMe3)", "ωB97M-V": 9.36, "PBE0-D3(BJ)": 9.11, "r²SCAN-D4": 8.95, "B2GP-PLYP-D3(BJ)": 9.34, "CCSD(T)": 9.49}, {"member": "AlMe3(NMe3)", "ωB97M-V": 8.85, "PBE0-D3(BJ)": 8.54, "r²SCAN-D4": 8.37, "B2GP-PLYP-D3(BJ)": 8.8, "CCSD(T)": 8.97}, {"member": "GaMe3(NMe3)", "ωB97M-V": 8.73, "PBE0-D3(BJ)": 8.46, "r²SCAN-D4": 8.32, "B2GP-PLYP-D3(BJ)": 8.65}, {"member": "InMe3(NMe3)", "ωB97M-V": 8.42, "PBE0-D3(BJ)": 8.13, "r²SCAN-D4": 7.97, "B2GP-PLYP-D3(BJ)": 8.27}], "agreement": {"margin": 0.05, "all methods": {"on_each_member's_sign": {"agree": 4, "disagree": 0}, "on_each_pair's_order": {"agree": 5, "disagree": 0, "too_close_to_tell": 1}}, "PBE0-D3(BJ) against ωB97M-V": {"on_each_member's_sign": {"agree": 4, "disagree": 0}, "on_each_pair's_order": {"agree": 6, "disagree": 0}, "mean_difference": -0.28, "mean_absolute_difference_as_percent_of_the_mean_size": 3.2, "mean_absolute_difference_in_changes_between_members_as_percent_of_their_mean_size": 6.8}, "r²SCAN-D4 against ωB97M-V": {"on_each_member's_sign": {"agree": 4, "disagree": 0}, "on_each_pair's_order": {"agree": 5, "disagree": 0, "too_close_to_tell": 1}, "mean_difference": -0.438, "mean_absolute_difference_as_percent_of_the_mean_size": 4.9, "mean_absolute_difference_in_changes_between_members_as_percent_of_their_mean_size": 8.5}, "B2GP-PLYP-D3(BJ) against ωB97M-V": {"on_each_member's_sign": {"agree": 4, "disagree": 0}, "on_each_pair's_order": {"agree": 6, "disagree": 0}, "mean_difference": -0.075, "mean_absolute_difference_as_percent_of_the_mean_size": 0.8, "mean_absolute_difference_in_changes_between_members_as_percent_of_their_mean_size": 14.3}, "CCSD(T) against ωB97M-V": {"on_each_member's_sign": {"agree": 2, "disagree": 0}, "on_each_pair's_order": {"agree": 1, "disagree": 0}, "mean_difference": 0.125, "mean_absolute_difference_as_percent_of_the_mean_size": 1.4, "mean_absolute_difference_in_changes_between_members_as_percent_of_their_mean_size": 2.0}}}, {"quantity": "the adiabatic ionisation energy, in eV", "methods_and_checks": ["Single points in PySCF, in a triple-zeta basis with diffuse functions (quadruple zeta for CCSD(T)), on ωB97X-D3(BJ) structures, with a shared spin–orbit shift and, unless the value is vertical, zero-point energy. A member may never have been made. Each ion has the lowest form that any start reached. Other isomers weren't searched for, and may lie lower. The check that follows covers only the members that are marked as within it. On 34 measured adiabatic ionisation energies of main-group molecules (mostly small hydrides, halides and alkyls, and none of Ga, In, Sn or Zn), ωB97M-V is off by a mean of 0.16 eV (1.6%), which passes the limit of 3% that was set beforehand, as do its trends."], "members": [{"member": "BMe3(NMe3)", "ωB97M-V": 8.13, "PBE0-D3(BJ)": 8.0, "r²SCAN-D4": 7.88, "B2GP-PLYP-D3(BJ)": 8.06, "CCSD(T)": 8.21}, {"member": "AlMe3(NMe3)", "ωB97M-V": 7.83, "PBE0-D3(BJ)": 7.67, "r²SCAN-D4": 7.58, "B2GP-PLYP-D3(BJ)": 7.75, "CCSD(T)": 7.89}, {"member": "GaMe3(NMe3)", "ωB97M-V": 7.67, "PBE0-D3(BJ)": 7.52, "r²SCAN-D4": 7.43, "B2GP-PLYP-D3(BJ)": 7.58}, {"member": "InMe3(NMe3)", "ωB97M-V": 7.4, "PBE0-D3(BJ)": 7.22, "r²SCAN-D4": 7.11, "B2GP-PLYP-D3(BJ)": 7.27}], "agreement": {"margin": 0.05, "all methods": {"on_each_member's_sign": {"agree": 4, "disagree": 0}, "on_each_pair's_order": {"agree": 6, "disagree": 0}}, "PBE0-D3(BJ) against ωB97M-V": {"on_each_member's_sign": {"agree": 4, "disagree": 0}, "on_each_pair's_order": {"agree": 6, "disagree": 0}, "mean_difference": -0.155, "mean_absolute_difference_as_percent_of_the_mean_size": 2.0, "mean_absolute_difference_in_changes_between_members_as_percent_of_their_mean_size": 6.8}, "r²SCAN-D4 against ωB97M-V": {"on_each_member's_sign": {"agree": 4, "disagree": 0}, "on_each_pair's_order": {"agree": 6, "disagree": 0}, "mean_difference": -0.258, "mean_absolute_difference_as_percent_of_the_mean_size": 3.3, "mean_absolute_difference_in_changes_between_members_as_percent_of_their_mean_size": 6.4}, "B2GP-PLYP-D3(BJ) against ωB97M-V": {"on_each_member's_sign": {"agree": 4, "disagree": 0}, "on_each_pair's_order": {"agree": 6, "disagree": 0}, "mean_difference": -0.0925, "mean_absolute_difference_as_percent_of_the_mean_size": 1.2, "mean_absolute_difference_in_changes_between_members_as_percent_of_their_mean_size": 8.1}, "CCSD(T) against ωB97M-V": {"on_each_member's_sign": {"agree": 2, "disagree": 0}, "on_each_pair's_order": {"agree": 1, "disagree": 0}, "mean_difference": 0.07, "mean_absolute_difference_as_percent_of_the_mean_size": 0.9, "mean_absolute_difference_in_changes_between_members_as_percent_of_their_mean_size": 6.7}}}, {"quantity": "the peak of the total cross section for ionisation by electrons, in Å²", "methods_and_checks": ["The binary-encounter-Bethe (BEB) model, on PySCF's Hartree–Fock orbitals with its threshold moved to DFT's ionisation energy, or on G₀W₀'s levels from ωB97X-D3(BJ). Both have core potentials beyond Ne. On 13 measured peak cross sections of main-group molecules (etchants, CO2 and halides of Si, Ga, Ge and Sn), BEB on Hartree–Fock's levels is off by a mean of 1.54 Å² (20.6%), and it misses the limits that were set beforehand (20% in values, 50% in their differences, and 85% of those with the right sign). On those 13, BEB on G₀W₀'s levels is off by 22.7%, and misses the limits too. On 7 more (alcohols, oxides of nitrogen and C2H2), which are too few to judge, the two are off by 12.5% and 20.6%, or 16.1% and 19.5% with a rough value for SiMe4."], "members": [{"member": "BMe3(NMe3)", "BEB on Hartree–Fock's levels": 21.8, "BEB on G₀W₀'s levels": 24.0}, {"member": "AlMe3(NMe3)", "BEB on Hartree–Fock's levels": 22.8, "BEB on G₀W₀'s levels": 24.9}, {"member": "GaMe3(NMe3)", "BEB on Hartree–Fock's levels": 22.7, "BEB on G₀W₀'s levels": 24.7}, {"member": "InMe3(NMe3)", "BEB on Hartree–Fock's levels": 23.9, "BEB on G₀W₀'s levels": 26.5}], "agreement": {"BEB on G₀W₀'s levels against BEB on Hartree–Fock's levels": {"on_each_member's_sign": {"agree": 4, "disagree": 0}, "on_each_pair's_order": {"agree": 6, "disagree": 0}, "mean_difference": 2.22, "mean_absolute_difference_as_percent_of_the_mean_size": 9.8, "mean_absolute_difference_in_changes_between_members_as_percent_of_their_mean_size": 29.7}}}, {"quantity": "the mean static electronic polarisability, in Å³", "methods_and_checks": ["ωB97M-V without its VV10 term, in PySCF, with all electrons in x2c-TZVPPall and diffuse functions. The polarisability is the electronic part alone, from the dipole in small static fields. The check that follows covers only the members that are marked as within it. On 16 measured polarisabilities (of hydrides, halides, three metallocenes and OsO4), ωB97M-V is off by a mean of 0.31 Å³ (3.6%), which passes the limit of 6% that was set beforehand, as do its trends."], "members": [{"member": "BMe3(NMe3)", "ωB97M-V": 15.1}, {"member": "AlMe3(NMe3)", "ωB97M-V": 16.8}, {"member": "GaMe3(NMe3)", "ωB97M-V": 17.3}, {"member": "InMe3(NMe3)", "ωB97M-V": 18.7}]}]}